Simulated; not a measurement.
{"formula": "K3Gd(PO4)2", "space_group": "P2_1/m", "property": "phonon spectrum", "method": {"name": "harmonic phonons by finite displacements in r²SCAN", "program": "The DFT code for the forces and phonopy 4.13 for the interpolation, with our own scripts for the force constants and sums", "known_error": "In our tests of r²SCAN on magnetic insulators, mostly with a U, the highest optical frequency at Γ, without any longitudinal shift, was typically 1% from the measured one and at worst 35% (17 crystals), and the entropy, which lacks the spins' part, up to 22% too low (4)."}, "notes": ["The force constants are from frozen waves at 8 distinct wavevectors, on a superlattice that is at least 11 Å across.", "The LO–TO splitting is from Born charges and ε∞ found by perturbation theory with PBEsol, on the crystal as relaxed in PBEsol, so the longitudinal modes and the highest frequency are less sure than the rest.", "The optical frequencies at Γ are without the shift of the longitudinal modes.", "The sums over the modes are given whether or not the crystal survives to each temperature, and leave out anharmonicity, thermal expansion and the spins' part.", "An instability between the calculated wavevectors could be missed, as could a weak one to a uniform strain.", "The Debye temperature is that of a Debye spectrum with the same mean frequency, and can lie far from the usual one, which rests on the sound waves.", "The dispersion's lines are in the reciprocal axes of the conventional cell, and run from Γ up to the wave that doubles the primitive cell. A point with * is interpolated, which is least sure for the lowest branches, and can make a real mode imaginary. At ζ = 0 the longitudinal modes have their shift for that direction.", "Wavevectors q are in the reciprocal axes of the conventional cell.", "The remaining notes are on the crystal's structure and ground state.", "The gap in r²SCAN is typically 20 to 30% too narrow, by our tests.", "r²SCAN can choose the wrong magnetic order, or give one to a crystal that really has none."], "caution": "Some of these results are doubtful; see the notes after them.", "values": {"has_imaginary_modes": null, "highest_frequency_cm-1": 1123, "optical_frequencies_at_gamma_cm-1": [22, 73, 82, 91, 96, 99, 100, 108, 111, 112, 116, 117, 122, 124, 131, 132, 140, 143, 148, 150, 152, 152, 161, 166, 174, 179, 179, 180, 182, 184, 185, 188, 188, 195, 196, 209, 210, 212, 220, 225, 231, 231, 241, 241, 243, 388, 398, 406, 408, 410, 419, 443, 458, 533, 540, 553, 554, 563, 565, 571, 577, 579, 582, 592, 606, 931, 934, 961, 968, 971, 972, 989, 1001, 1002, 1005, 1024, 1044, 1055, 1072, 1102, 1104], "highest_longitudinal_frequency_at_gamma_cm-1": 1123, "frequencies_at_zone_boundary_cm-1": {"q = (0, 0, 1/2)": [21, 33, 48, 51, 72, 91, 96, 98, 99, 101, 109, 111, 114, 115, 122, 122, 122, 124, 128, 140, 142, 150, 151, 152, 153, 163, 165, 171, 174, 176, 179, 183, 187, 189, 189, 189, 192, 200, 207, 208, 217, 218, 222, 233, 238, 240, 274, 281, 388, 398, 407, 410, 412, 417, 443, 458, 533, 539, 554, 554, 565, 567, 573, 577, 582, 584, 598, 607, 931, 934, 962, 968, 971, 972, 992, 1001, 1002, 1023, 1043, 1050, 1076, 1100, 1102, 1108], "q = (1/2, 0, 0)": [32, 42, 50, 78, 78, 80, 84, 92, 92, 96, 108, 113, 116, 121, 123, 126, 133, 137, 139, 140, 141, 147, 152, 155, 159, 160, 162, 169, 170, 178, 180, 180, 186, 186, 187, 190, 198, 199, 207, 208, 216, 224, 231, 233, 239, 241, 249, 257, 390, 402, 402, 408, 415, 417, 438, 462, 535, 545, 548, 553, 563, 565, 567, 579, 580, 582, 603, 608, 932, 934, 964, 968, 971, 972, 989, 1002, 1002, 1005, 1029, 1062, 1065, 1076, 1120, 1120], "q = (1/2, 0, 1/2)": [37, 52, 64, 71, 79, 83, 86, 87, 95, 99, 114, 117, 119, 125, 126, 126, 128, 134, 135, 142, 143, 144, 148, 158, 158, 167, 168, 168, 169, 174, 176, 180, 184, 187, 189, 191, 198, 199, 202, 210, 215, 217, 232, 232, 240, 241, 246, 262, 391, 401, 405, 410, 414, 418, 439, 462, 535, 544, 548, 553, 559, 563, 573, 579, 579, 586, 601, 605, 931, 934, 964, 967, 971, 972, 988, 1002, 1002, 1026, 1038, 1055, 1068, 1071, 1110, 1123], "q = (0, 1/2, 0)": [66, 66, 74, 74, 90, 90, 102, 102, 108, 108, 113, 113, 117, 117, 125, 125, 133, 133, 142, 142, 152, 152, 155, 155, 160, 160, 171, 171, 176, 176, 180, 180, 189, 189, 194, 194, 200, 200, 206, 206, 219, 219, 226, 226, 238, 238, 256, 256, 395, 395, 413, 413, 415, 415, 448, 448, 545, 545, 548, 548, 563, 563, 572, 572, 589, 589, 599, 599, 930, 930, 963, 963, 983, 983, 1000, 1000, 1020, 1020, 1044, 1044, 1078, 1078, 1103, 1103], "q = (0, 1/2, 1/2)": [70, 70, 78, 78, 86, 86, 96, 96, 106, 106, 111, 111, 116, 116, 124, 124, 133, 133, 139, 139, 146, 146, 154, 154, 160, 160, 171, 171, 180, 180, 182, 182, 187, 187, 191, 191, 200, 200, 213, 213, 213, 213, 230, 230, 244, 244, 257, 257, 396, 396, 410, 410, 417, 417, 447, 447, 545, 545, 547, 547, 562, 562, 574, 574, 592, 592, 597, 597, 930, 930, 962, 962, 981, 981, 1000, 1000, 1020, 1020, 1041, 1041, 1080, 1080, 1105, 1105], "q = (1/2, 1/2, 0)": [74, 74, 86, 86, 92, 92, 103, 103, 111, 111, 116, 116, 127, 127, 135, 135, 137, 137, 141, 141, 149, 149, 153, 153, 162, 162, 168, 168, 174, 174, 177, 177, 184, 184, 191, 191, 203, 203, 209, 209, 214, 214, 223, 223, 234, 234, 257, 257, 402, 402, 409, 409, 420, 420, 446, 446, 542, 542, 547, 547, 559, 559, 572, 572, 589, 589, 598, 598, 931, 931, 962, 962, 985, 985, 996, 996, 1029, 1029, 1044, 1044, 1077, 1077, 1098, 1098], "q = (1/2, 1/2, 1/2)": [76, 76, 88, 88, 92, 92, 93, 93, 112, 112, 113, 113, 122, 122, 132, 132, 139, 139, 140, 140, 147, 147, 152, 152, 160, 160, 167, 167, 168, 168, 177, 177, 189, 189, 194, 194, 200, 200, 207, 207, 216, 216, 226, 226, 237, 237, 260, 260, 402, 402, 409, 409, 420, 420, 446, 446, 542, 542, 547, 547, 558, 558, 575, 575, 591, 591, 595, 595, 930, 930, 962, 962, 983, 983, 996, 996, 1030, 1030, 1042, 1042, 1073, 1073, 1104, 1104]}, "dispersion_cm-1": {"(ζ, 0, 0)": {"ζ = 0": [0, 0, 0, 22, 73, 82, 91, 96, 99, 100, 108, 111, 112, 117, 117, 122, 124, 131, 132, 140, 143, 148, 151, 152, 159, 161, 166, 179, 179, 180, 181, 182, 184, 185, 188, 190, 196, 199, 209, 212, 220, 225, 231, 231, 235, 241, 243, 273, 388, 398, 406, 408, 410, 419, 443, 458, 533, 545, 553, 554, 564, 565, 571, 577, 580, 582, 605, 606, 931, 934, 963, 968, 971, 972, 989, 1001, 1002, 1007, 1024, 1055, 1055, 1102, 1104, 1123], "ζ = 1/4*": [25, 29, 31, 52, 79, 81, 85, 92, 98, 104, 106, 113, 114, 115, 120, 124, 127, 134, 138, 140, 145, 148, 151, 153, 156, 163, 165, 172, 176, 179, 180, 182, 185, 185, 188, 190, 195, 198, 208, 213, 217, 224, 229, 231, 239, 241, 244, 267, 389, 400, 403, 409, 413, 417, 440, 460, 534, 545, 551, 554, 564, 565, 568, 577, 581, 581, 604, 607, 932, 934, 963, 968, 971, 972, 989, 1002, 1002, 1006, 1026, 1057, 1060, 1087, 1113, 1122], "ζ = 1/2": [32, 42, 50, 78, 78, 80, 84, 92, 92, 96, 108, 113, 116, 121, 123, 126, 133, 137, 139, 140, 141, 147, 152, 155, 159, 160, 162, 169, 170, 178, 180, 180, 186, 186, 187, 190, 198, 199, 207, 208, 216, 224, 231, 233, 239, 241, 249, 257, 390, 402, 402, 408, 415, 417, 438, 462, 535, 545, 548, 553, 563, 565, 567, 579, 580, 582, 603, 608, 932, 934, 964, 968, 971, 972, 989, 1002, 1002, 1005, 1029, 1062, 1065, 1076, 1120, 1120]}, "(0, ζ, 0)": {"ζ = 0": [0, 0, 0, 41, 73, 82, 91, 99, 100, 101, 111, 112, 112, 116, 122, 122, 124, 131, 132, 140, 143, 148, 151, 152, 152, 161, 166, 174, 179, 180, 180, 182, 184, 188, 188, 195, 196, 207, 209, 210, 212, 220, 228, 231, 241, 241, 243, 287, 389, 401, 406, 408, 410, 419, 443, 458, 539, 540, 553, 554, 563, 565, 571, 579, 580, 582, 592, 606, 931, 934, 961, 968, 972, 988, 989, 1002, 1005, 1024, 1045, 1055, 1072, 1090, 1102, 1104], "ζ = 1/4*": [35, 42, 65, 71, 86, 89, 95, 96, 103, 105, 110, 112, 116, 120, 123, 124, 128, 134, 139, 141, 143, 148, 149, 154, 155, 161, 164, 172, 176, 181, 184, 185, 186, 189, 194, 194, 196, 205, 205, 211, 215, 221, 224, 227, 231, 241, 249, 276, 393, 400, 405, 411, 414, 419, 443, 455, 540, 543, 551, 552, 563, 563, 570, 575, 586, 587, 594, 604, 930, 932, 961, 966, 979, 986, 994, 1001, 1013, 1023, 1044, 1050, 1073, 1087, 1101, 1102], "ζ = 1/2": [66, 66, 74, 74, 90, 90, 102, 102, 108, 108, 113, 113, 117, 117, 125, 125, 133, 133, 142, 142, 152, 152, 155, 155, 160, 160, 171, 171, 176, 176, 180, 180, 189, 189, 194, 194, 200, 200, 206, 206, 219, 219, 226, 226, 238, 238, 256, 256, 395, 395, 413, 413, 415, 415, 448, 448, 545, 545, 548, 548, 563, 563, 572, 572, 589, 589, 599, 599, 930, 930, 963, 963, 983, 983, 1000, 1000, 1020, 1020, 1044, 1044, 1078, 1078, 1103, 1103]}, "(0, 0, ζ)": {"ζ = 0": [0, 0, 0, 22, 73, 82, 91, 96, 99, 101, 108, 111, 112, 116, 117, 122, 124, 131, 132, 140, 145, 148, 151, 152, 161, 163, 166, 174, 179, 179, 180, 182, 185, 185, 188, 192, 196, 197, 209, 212, 218, 225, 231, 231, 240, 241, 243, 293, 388, 398, 407, 408, 410, 419, 443, 458, 533, 540, 553, 554, 565, 571, 572, 577, 582, 583, 597, 606, 932, 934, 962, 968, 971, 972, 989, 1001, 1002, 1024, 1041, 1055, 1072, 1099, 1102, 1106], "ζ = 1/4*": [18, 25, 25, 53, 69, 78, 91, 97, 98, 103, 110, 111, 114, 118, 119, 123, 124, 128, 130, 140, 144, 149, 151, 151, 157, 163, 168, 169, 177, 178, 179, 182, 185, 185, 190, 192, 194, 198, 208, 211, 218, 222, 224, 232, 239, 241, 259, 289, 388, 398, 407, 409, 411, 418, 443, 458, 533, 539, 554, 554, 565, 569, 573, 577, 582, 584, 598, 606, 931, 934, 962, 968, 971, 972, 990, 1001, 1002, 1024, 1042, 1053, 1074, 1100, 1101, 1107], "ζ = 1/2": [21, 33, 48, 51, 72, 91, 96, 98, 99, 101, 109, 111, 114, 115, 122, 122, 122, 124, 128, 140, 142, 150, 151, 152, 153, 163, 165, 171, 174, 176, 179, 183, 187, 189, 189, 189, 192, 200, 207, 208, 217, 218, 222, 233, 238, 240, 274, 281, 388, 398, 407, 410, 412, 417, 443, 458, 533, 539, 554, 554, 565, 567, 573, 577, 582, 584, 598, 607, 931, 934, 962, 968, 971, 972, 992, 1001, 1002, 1023, 1043, 1050, 1076, 1100, 1102, 1108]}}, "density_of_states": {"bin_width_cm-1": 100, "percent_of_modes": [10, 35, 13, 2, 8, 13, 1, 0, 0, 9, 8, 2]}, "mean_frequency_cm-1": 404, "mean_frequency_by_element_cm-1": {"K": 141, "Gd": 129, "P": 642, "O": 477}, "debye_temperature_of_the_mean_frequency_K": 774, "widest_gap_cm-1": 322, "branch_groups": [{"branches": 48, "range_cm-1": [0, 296], "kinetic_energy_percent": {"O": 42, "K": 37, "Gd": 12}}, {"branches": 6, "range_cm-1": [388, 421], "kinetic_energy_percent": {"O": 99}}, {"branches": 2, "range_cm-1": [438, 462], "kinetic_energy_percent": {"O": 98}}, {"branches": 12, "range_cm-1": [533, 608], "kinetic_energy_percent": {"O": 75, "P": 24}}, {"branches": 2, "range_cm-1": [930, 934], "kinetic_energy_percent": {"O": 99}}, {"branches": 14, "range_cm-1": [961, 1123], "kinetic_energy_percent": {"O": 63, "P": 37}}], "zero_point_energy_meV_per_atom": 75.1, "vibrational_free_energy_meV_per_atom": {"50 K": 75, "100 K": 73, "200 K": 61, "298 K": 42, "600 K": -50, "1000 K": -226}, "vibrational_entropy_J_per_K_mol_atoms": {"50 K": 1.8, "100 K": 6.6, "200 K": 15.2, "298 K": 21.9, "600 K": 36.1, "1000 K": 47.9}, "isochoric_heat_capacity_J_per_K_mol_atoms": {"50 K": 4.1, "100 K": 9.7, "200 K": 15.1, "298 K": 18.1, "600 K": 22.3, "1000 K": 23.9}, "isochoric_specific_heat_at_298_K_J_per_g_K": 0.545, "mean_on_site_force_constant_N_per_m": {"K": 50, "Gd": 210, "P": 1009, "O": 313}, "rms_displacement_along_one_axis_at_298_K_Å": null, "rms_displacement_along_one_axis_at_0_K_Å": null, "rms_displacement_by_axis_at_298_K_Å": null}, "structure": {"cell": {"a": 7.394, "b": 5.634, "c": 9.44, "beta": 90.82}, "sites": [["K", "2e", 0.0059, 0.25, 0.1906], ["K", "2e", 0.299, 0.25, 0.918], ["K", "2e", 0.8642, 0.25, 0.5908], ["Gd", "2e", 0.5064, 0.25, 0.2904], ["P", "2e", 0.3104, 0.25, 0.5734], ["P", "2e", 0.7321, 0.25, 0.9116], ["O", "2e", 0.2164, 0.25, 0.4258], ["O", "2e", 0.515, 0.25, 0.546], ["O", "2e", 0.6744, 0.25, 0.0684], ["O", "2e", 0.9374, 0.25, 0.8984], ["O", "4f", 0.2562, 0.0264, 0.6578], ["O", "4f", 0.3471, 0.5266, 0.1627]], "relaxed_in": "r²SCAN", "starting_structure": "a measured one from the Crystallography Open Database"}, "ground_state": {"method": "r²SCAN", "program": "dft", "energy_above_hull_meV_per_atom": 0, "magnetic_order": "ferromagnetic", "kind_of_order_is_decided_in_this_method": false}, "notes_on_the_results": {"notes": ["The zone's boundary is listed only where a wave doubles the cell. The softest mode there has 73% of its kinetic energy on O, 14% on P and 13% on K, and moves the atoms mostly along b. O moves furthest.", "A mode at Γ or on the zone's boundary is too soft, beside the calculation's noise, to be sure of its frequency or that it's real, so the displacements are unsettled and may be far off, and the sums at 50 to 200 K are less sure than the rest.", "The forces are those of its calculated ferromagnetic order at 0 K.", "The remaining notes are on the crystal's structure and ground state.", "The magnetic order is undecided, since the lowest states are too close to rank with confidence."]}, "run_times": {"this_property": ["r²SCAN single point, 215 runs (spin-polarised): from 17 s (28 atoms, 32 k-points) to 79 s (56 atoms, 16 k-points) on 16 vCPUs, summing to 2.4 h.", "PBEsol single point (28 atoms, 24 k-points, spin-polarised): 27 s on 4 vCPUs (AMD EPYC).", "PBEsol single point (28 atoms, 96 k-points, spin-polarised): 24 s on 16 vCPUs (AMD EPYC).", "PBEsol relaxation (28 atoms, 24 k-points, spin-polarised, 5 steps): 12 s on 16 vCPUs (AMD EPYC).", "PBEsol single point with band energies, 3 runs (28 atoms, 96 k-points, spin-polarised): from 23 s (bands at 27 k-points) to 37 s (bands at 63 k-points) on 16 vCPUs (AMD EPYC), summing to 95 s.", "PBEsol DFPT permittivity and Born charges with their ground state (28 atoms, 24 k-points, further k-points of its own for the field's response, spin-polarised): 62 s on 16 vCPUs (AMD EPYC).", "phonopy, phonon spectrum and thermal properties from given force constants (28 atoms): 9 s on 4 vCPUs (AMD EPYC).", "phonopy, phonon density of states from given force constants (28 atoms): 4 s on 4 vCPUs (AMD EPYC).", "phonopy, phonon dispersion from given force constants (28 atoms): 2 s on 4 vCPUs (AMD EPYC).", "Together these used 39 vCPU-hours."]}}